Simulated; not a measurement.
{"formula": "BaSr2O3", "space_group": "Immm", "property": "point defect", "of": {"defect": "O vacancy", "site": ["O", "2d", 0.5, 0, 0.5]}, "method": {"name": "r²SCAN supercell at one k-point, searched from several starting structures in PBEsol, corrected for its size, and set against HSE06's band edges", "program": "VASP 6.6.1, with our DFT code for the band edges and the permittivity, and pydefect 0.10.1 for the correction", "known_error": "Seven anion vacancies' levels were 0.6 eV from measured ones on average; formation energies were 0.5 eV off for Schottky and Frenkel pairs, nearly all in halides, and a like calculation of neutral oxygen vacancies was 0.8 eV off."}, "notes": ["The remaining notes are on the crystal's structure and ground state.", "The gap in r²SCAN is typically 20 to 30% too narrow, by our tests."], "caution": "Some of these results are doubtful; see the notes after them.", "values": {"host_band_gap_eV": 3.92, "stable_charges": [2, 1, 0], "further_charges_may_be_stable": true, "transition_levels": [{"charges": "+2/+1", "above_valence_band_eV": 2.11, "below_conduction_band_eV": 1.81}, {"charges": "+1/0", "above_valence_band_eV": null, "below_conduction_band_eV": null}], "formation_energy_with_fermi_level_at_valence_band_top_eV": {"+2": -4.48, "+1": -2.37, "0": null}, "formation_energy_with_fermi_level_in_mid_gap_eV": -0.55, "growth_for_these_energies": {"favours_the_defect": "most", "chemical_potentials_from_elements_at_0_K_eV": {"O": -5.46}, "in_equilibrium_with": ["the phases into which the crystal would decompose, in its place", "solid BaO from the Materials Project", "solid Ba₂O from our own calculations"]}, "opposite_growth": {"chemical_potentials_from_elements_at_0_K_eV": {"O": -1.1}, "in_equilibrium_with": ["the phases into which the crystal would decompose, in its place", "O₂ gas at 1000 K and 1 bar"], "adds_to_formation_energy_eV": 4.36}, "unpaired_electrons": {"+2": 0, "+1": 1}, "capture_of_a_carrier": {"charge_before": 1, "captures": "hole", "zero_phonon_line_eV": 2.11, "relaxation_energy_eV": 0.62, "mean_phonon_energy_meV": 41, "huang_rhys_factor": 15.1, "classical_barrier_to_nonradiative_capture_eV": 0.88, "emission_peak_if_radiative_eV": 1.49, "emission_width_at_300_K_eV": 0.46}}, "structure": {"cell": {"a": 3.726, "b": 5.301, "c": 11.267}, "sites": [["Ba", "2a", 0, 0, 0], ["Sr", "4i", 0, 0, 0.3316], ["O", "2d", 0.5, 0, 0.5], ["O", "4j", 0.5, 0, 0.1783]], "relaxed_in": "r²SCAN", "starting_structure": "a calculated one from the Alexandria database"}, "ground_state": {"method": "r²SCAN", "program": "our DFT code", "energy_above_hull_meV_per_atom": 25, "magnetic_order": "none"}, "notes_on_the_results": {"notes": ["Charges from +2 to 0 were calculated, in a supercell of 54 atoms whose images lie 11.2 Å apart. There, at one mean-value k-point, away from Γ, VASP relaxed six defect structures with PBEsol, and then, with r²SCAN, the best at each charge that the defect held. A relaxation stops, often at its first step in the second functional, once it is predicted to gain under 4 meV more in the first or 8 meV in the second, and that gain is counted. One that runs out of steps may have up to 50 meV left. The size correction (after Kumagai and Oba) uses a static permittivity of 24 to 33 by axis. Of two sites it is on the one that is lowest at a charge of +2, by 0.13 eV in PBEsol. Its other charges were started only there, and on another site its levels may differ.", "Aligned by the mean electrostatic potential, HSE06's valence-band top lies 0.75 eV below r²SCAN's, and its conduction-band bottom 0.34 eV above r²SCAN's, whose gap is 2.84 eV with the supercell's settings. Unless it is said below, a deep level stays put while those edges move, so its depth changes by that edge's shift.", "The level (+1/0) isn't given: a further electron may well be held like the one before it, but this method can't show how deeply. It isn't known whether the defect can turn negative.", "At a charge of +2, its 2 nearest Ba (at first 2.65 Å away) move about 0.05 Å outwards, and its 4 nearest Sr (at first 2.66 Å away) move about 0.2 Å outwards. At a charge of +1, with one unpaired electron and 83% of the atoms' spin on two Ba, four Sr and two O, its 2 nearest Ba (at first 2.65 Å away) move about 0.05 Å outwards, and its 4 nearest Sr (at first 2.66 Å away) move about 0.15 Å outwards.", "These energies put the crystal 25 meV per atom above its competing phases of other formulas, which is within the functional's error, so it is taken as level with them, which narrows the chemical potentials' range or fixes them.", "At a charge of +1 the defect can capture a hole from the valence-band top, which frees 2.11 eV. The atoms then move, by 1.7 amu^½ Å in mass-weighted distance, and give 0.62 eV to phonons, so the emission peaks at 1.49 eV. Of that relaxation, 0.38 eV is the correction for the cell's size, mostly for the ions' polarisation beyond it. The motion and its forces are only those within the cell. By the forces that set off that motion, the phonons' mean energy is 41 meV, and so the Huang–Rhys factor is 15. That makes the band 0.38 eV wide at half its height in the cold, and 0.46 eV at 300 K. The two states' parabolas cross 0.88 eV up, which is the classical barrier to capture without light. Any error in HSE06's gap passes into these energies. Stiff modes rule the phonons' mean energy, so the Huang–Rhys factor is a lower bound. The hole is taken from its band's edge, though by this method it first traps itself in this crystal, by 0.24 eV, which would lower the zero-phonon line by as much. In our tests in GaN, this method's emission peaks were 0.15 to 0.9 eV too low.", "These further numbers aren't settled. By r²SCAN's own states, at +2, +1 and 0, (+1/0) lies 0.41 eV inside the conduction band. A carrier in a wide orbital is counted from its band edge there, and moves with it from r²SCAN to HSE06. The energy of so spread an electron depends on the cell. At its one k-point, the perfect crystal's lowest empty level lies 0.41 eV above the conduction-band bottom.", "These numbers aren't settled, and are only for information. With the Fermi level at the valence-band top, the formation energy came out at 1.55 eV or less at a charge of 0. A bound isn't a run's energy, but that of the next charge with a weakly bound carrier added.", "O₂ is taken as no richer than at 1000 K and 1 bar, and all else is at 0 K. With the Fermi level less than 2.37 eV above the valence-band top its energy is below zero, so it would form until it had pushed the Fermi level back.", "HSE06 often makes so wide a gap too narrow, by a few tenths of an eV or, in the widest, by over 2 eV, so levels may lie further from one edge or both than is given, and one just inside the true gap may be missed. The edges' error also passes into the formation energies of charged states, and of those with a shallow or localised carrier.", "Another form of this crystal is 4 meV per atom lower, so this one may be unstable to a distortion that this supercell can't hold."]}, "run_times": {"this_property": ["Our DFT code, r²SCAN single point (6 atoms, 72 k-points): 7 s on 4 vCPUs (AMD EPYC).", "Our DFT code, HSE06 single point with band energies (6 atoms, 72 k-points, bands at 1 k-point): 9 s on 16 vCPUs (AMD EPYC).", "Our DFT code, r²SCAN single point with band energies (6 atoms, 243 k-points, bands at 4 k-points): 8 s on 4 vCPUs (AMD EPYC).", "Our DFT code, r²SCAN DFPT Γ-point phonons, permittivity and Born charges with their ground state (6 atoms, 135 k-points, further k-points of its own for the field's response): 19 s on 16 vCPUs (AMD EPYC).", "pydefect, finite-size charge corrections, 8 runs: 2 to 4 s each on 4 vCPUs, summing to 19 s.", "Its runs, timed or not, include those on the perfect crystal, and any on an element, but not those behind its hull of competing phases."]}}